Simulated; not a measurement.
{"film": "amorphous GeSe₂", "guest": "Nb", "charge": "0", "method": "Plane-wave PAW DFT in our DFT code, at Γ, in fixed periodic cells with one added atom of the guest. Many starts were proposed by a learned potential, and r²SCAN found every structure here, with a cutoff of 330 eV, coarse grids and a held total spin. Energies are single points at those structures, with a free spin and the program's search for lower electronic states, in r²SCAN, r²SCAN+rVV10 and PBEsol at 570 eV, and in HSE06 and DD-PBE0 at 510 eV. (The cutoffs are smooth, and the program's warnings quote their upper ends, 10% higher.) Another method may prefer another site, spin or path than r²SCAN's. DD-PBE0 is PBE0 with 1/ε∞ of exact exchange, here 0.18. A full shell with a wide gap was tested for a magnetic state only in r²SCAN. There is no spin–orbit coupling, and no thermal or zero-point term. A cell's highest filled and lowest empty Kohn–Sham levels are given where they lie at the guest, shifted for its images, which can put them outside the gap.", "cells": "The film is modelled by 6 periodic cells, with no surface, which were chosen from 10 for a low energy and a wide gap. First a learned NEP potential quenched them from the melt at a median rate of about 0.5 K/ps under 0.3 GPa, and the learned PET-MAD-S 1.6 annealed those. r²SCAN, in an earlier build of our DFT code, then aged each by keeping whichever of over 100 local disturbances lowered it, and r²SCAN+rVV10 relaxed it to zero stress. This record uses 3 of them. ", "check_against_measurements": "This film and charge haven't been checked. In the method's main check, which it missed, singly charged ions' barriers in SiO₂ and As₂Se₃ were about a quarter too low. Six looser comparisons were from 56% too low to 31% too high, and four disputed or doubtful measurements were missed by factors of 2 to 9.", "known_errors": "Cells' barriers scatter by a median 21% of their mean. A missed chain leaves a barrier too high, and a missed site too low. Searched twice as hard from another seed, 11 barriers under 2.8 eV moved by a mean of 7% (37% at worst). Higher ones are usually too high: 11 moved by a mean of 12% (39% at worst), mostly downwards. The RPA, at r²SCAN's structures, differed from 113 full shells' barriers by a mean of 4%, and VASP's r²SCAN from 14 barriers by 1%. In cells four times as large, 9 barriers at charge +1 moved by a mean of 1.4%, and 3 other saddles weren't found again. Real films have rarer and deeper traps, and other defects, than a few small cells do.", "film_alone": {"atoms_in_a_cell": {"Ge": 34, "Se": 68}, "density_g_per_cm3": 4.15, "r²SCAN_permittivity_at_Γ_as_a_median_of_three_cells": {"static": 7.86, "optical": 5.7}, "flaws_summed_over_these_cells": {"Ge with 2 bonds": 5, "Ge with 3 bonds": 3, "Se with 3 bonds": 4, "Se with 1 bonds": 1}}, "definitions": "A cell's barrier is the highest top on the lowest chain of hops found that takes the guest from its lowest site to a site at least 10 Å away, and counts from the lowest site. The search, in r²SCAN, pulled the guest from the low sites in many directions, ran elastic bands between some of them, converged the saddles that mattered, and relaxed to both sides of each. The other methods were run only at the first site and r²SCAN's one or two highest tops, so they can miss their own highest. It's that atom's own barrier, with no field and no other defect. The charge is the whole cell's, and the barrier has no correction for its images. The film's strain energy is that of its atoms as they stand, with the guest taken away, over the untouched film. Its lasting change compares the last site with the first, each emptied and relaxed. Two of the film's atoms count as bonded up to 0.33 Å over their covalent radii's sum, unless both are Si, Ge, B or P and they share two or more N, O or C neighbours. A bond is listed as broken or made only if their distance also changes by over 0.5 Å, and a metal's contacts with metals, Si or Ge aren't listed.", "this_charge's_mean_energy_over_the_stablest_at_mid-gap_eV": {"r²SCAN": 0.0, "HSE06": 0.0}, "methods_spread_percent_of_r²SCAN's": 15, "methods_agree_on_the_cells'_order": false, "rates": {"about": "log₁₀ of the rate a second of such a move, from each method's mean barrier, with an assumed prefactor of 10¹³ a second, no field, and the film and the charge unchanged. An error of 0.2 eV is 1.5 powers of ten at 400 °C.", "100 °C": {"r²SCAN": -19.5, "r²SCAN+rVV10": -19.3, "PBEsol": -17.8, "HSE06": -22.8, "DD-PBE0": -21.3, "r²SCAN's_slowest_and_fastest_cells": [-22.0, -16.8]}, "400 °C": {"r²SCAN": -5.0, "r²SCAN+rVV10": -4.9, "PBEsol": -4.1, "HSE06": -6.8, "DD-PBE0": -6.0, "r²SCAN's_slowest_and_fastest_cells": [-6.4, -3.5]}}, "by_cell": {"cell 1": {"search": "356 pulls (144 of them drawing together atoms of the film that had lost a bond) and 12 bands met 314 sites and 13 converged saddles, in 23,934 force calls, of which the last 4,452 gained little or nothing.", "r²SCAN": {"lowest_site": {"film's_bonds_changed": {"broken": {"Ge–Se": 3}, "made": {"Ge–Se": 1}}, "neighbours_Å": "Se 2.52, Se 2.64, Se 2.67, Se 2.74, Se 2.76, Ge 2.78, Se 2.79", "guest's_Bader_charge_e": 1.58, "cell's_moment_μB": 1.0, "guest's_Hirshfeld_moment_μB": 0.68, "highest_filled_level": {"share_on_the_guest": 0.32}, "lowest_empty_level": {"share_on_the_guest": 0.27}, "film's_strain_energy_eV": 3.36, "atoms_within_3.6_Å_of_the_guest_xyz": "Se 1.76 -0.66 -1.68; Se -2.11 -0.03 1.59; Se 0.47 2.42 -1.03; Se 0.43 1.42 2.30; Se -1.79 -0.16 -2.09; Ge 1.47 -1.97 1.30; Se -0.43 -2.75 -0.21; Ge -2.35 -2.31 1.19; Ge -0.15 3.42 1.03"}, "highest_top": {"distance_from_the_lowest_site_Å": 6.1, "film's_bonds_changed_since_then": {"broken": {"Ge–Se": 3, "Se–Se": 1}, "made": {"Ge–Se": 3}}, "neighbours_Å": "Se 2.44, Se 2.52, Ge 2.58, Se 2.64, Se 2.68, Se 2.69, Se 3.03", "guest's_Bader_charge_e": 1.55, "cell's_moment_μB": 1.0, "guest's_Hirshfeld_moment_μB": 0.22, "highest_filled_level": {"share_on_the_guest": 0.19}, "lowest_empty_level": {"share_on_the_guest": 0.25}, "film's_strain_energy_eV": 5.15, "atoms_within_3.6_Å_of_the_guest_xyz": "Se -1.64 1.79 -0.22; Se -2.25 -0.89 0.71; Ge -1.34 -1.67 -1.45; Se 1.21 0.59 -2.27; Se 1.49 2.10 0.75; Se 0.81 -0.70 2.47; Se 2.86 -0.94 -0.34"}, "hops": [{"top_eV": 1.66, "neighbours_at_the_top_Å": "Se 2.40, Se 2.52, Se 2.68, Se 2.70, Se 2.89, Ge 2.94, Se 3.41", "next_site_eV": 0.29, "neighbours_there_Å": "Se 2.27, Se 2.51, Se 2.56, Se 2.66, Se 2.87", "guest_moves_Å": 3.2, "film's_largest_move_Å": 1.6, "lesser_sites_passed": 8}, {"top_eV": 1.79, "top_is": "the highest point of a pull or a band, as no saddle converged", "neighbours_at_the_top_Å": "Se 2.47, Se 2.51, Se 2.59, Se 2.64, Se 3.03, Se 3.22", "next_site_eV": 0.25, "neighbours_there_Å": "Se 2.47, Se 2.50, Se 2.52, Se 2.75, Se 2.89, Se 2.95", "guest_moves_Å": 2.6, "film's_largest_move_Å": 1.9, "lesser_sites_passed": 2}, {"top_eV": 1.65, "top_is": "the highest point of a pull or a band, as no saddle converged", "neighbours_at_the_top_Å": "Se 2.28, Se 2.48, Ge 2.67, Se 2.67, Se 2.73, Ge 3.31", "next_site_eV": 0.72, "neighbours_there_Å": "Se 2.28, Se 2.49, Ge 2.70, Se 2.73, Se 2.78", "guest_moves_Å": 1.2, "film's_largest_move_Å": 1.7, "lesser_sites_passed": 3}, {"top_eV": 2.42, "neighbours_at_the_top_Å": "Se 2.44, Se 2.52, Ge 2.58, Se 2.64, Se 2.68, Se 2.69, Se 3.03", "next_site_eV": 1.11, "neighbours_there_Å": "Se 2.29, Se 2.54, Se 2.56, Ge 2.68, Se 2.83, Se 2.90", "guest_moves_Å": 4.4, "film's_largest_move_Å": 2.2, "lesser_sites_passed": 10}, {"top_eV": 2.34, "top_is": "the highest point of a pull or a band, as no saddle converged", "neighbours_at_the_top_Å": "Se 2.48, Se 2.52, Se 2.58, Se 2.68, Se 2.75, Se 3.10, Ge 3.12", "next_site_eV": 0.05, "neighbours_there_Å": "Se 2.40, Se 2.52, Se 2.54, Se 2.69, Se 2.72, Se 3.12", "guest_moves_Å": 1.0, "film's_largest_move_Å": 2.0, "lesser_sites_passed": 1}, {"top_eV": 1.08, "top_is": "the highest point of a pull or a band, as no saddle converged", "neighbours_at_the_top_Å": "Se 2.43, Se 2.59, Se 2.64, Se 2.67, Se 2.68, Ge 2.97, Ge 3.06, Se 3.07", "next_site_eV": 0.38, "neighbours_there_Å": "Se 2.45, Se 2.45, Se 2.50, Se 2.59, Se 2.63", "guest_moves_Å": 2.4, "film's_largest_move_Å": 1.6}], "film's_bonds_changed_at_the_end": {"broken": {"Ge–Se": 3, "Se–Se": 1}, "made": {"Ge–Se": 3}}, "lasting_change_in_the_film_eV": -1.22}}, "cell 2": {"search": "338 pulls (147 of them drawing together atoms of the film that had lost a bond) and 18 bands met 307 sites and 26 converged saddles, in 24,294 force calls, of which the last 5,252 gained little or nothing.", "r²SCAN": {"lowest_site": {"film's_bonds_changed": {"broken": {"Ge–Se": 4}, "made": {"Ge–Se": 2}}, "neighbours_Å": "Se 2.54, Se 2.55, Se 2.60, Se 2.66, Se 2.71, Se 2.77", "guest's_Bader_charge_e": 1.61, "cell's_moment_μB": 1.0, "guest's_Hirshfeld_moment_μB": 0.75, "highest_filled_level": {"share_on_the_guest": 0.48}, "lowest_empty_level": {"share_on_the_guest": 0.27}, "film's_strain_energy_eV": 4.06, "atoms_within_3.6_Å_of_the_guest_xyz": "Se -1.09 1.85 -1.37; Se -0.74 -1.44 1.97; Se 2.26 1.19 -0.49; Se 1.56 -1.99 -0.82; Se -1.91 -1.38 -1.34; Se -0.03 2.16 1.72; Ge -1.75 -2.91 0.48"}, "highest_top": {"distance_from_the_lowest_site_Å": 7.5, "film's_bonds_changed_since_then": {"broken": {"Ge–Se": 4}, "made": {"Ge–Ge": 1, "Ge–Se": 4}}, "neighbours_Å": "Se 2.33, Se 2.41, Se 2.67, Se 2.77, Ge 2.78, Ge 3.06", "guest's_Bader_charge_e": 1.54, "cell's_moment_μB": 1.0, "guest's_Hirshfeld_moment_μB": 0.37, "film's_strain_energy_eV": 5.86, "atoms_within_3.6_Å_of_the_guest_xyz": "Se 1.81 -1.22 0.81; Se -1.66 0.58 1.64; Se 1.07 2.19 -1.07; Se 0.25 -1.24 -2.47; Ge -1.22 -2.46 0.41; Ge 1.25 0.47 2.76"}, "hops": [{"top_eV": 2.17, "top_is": "the highest point of a pull or a band, as no saddle converged", "neighbours_at_the_top_Å": "Se 2.52, Se 2.56, Se 2.61, Se 2.66, Se 2.80, Se 3.06", "next_site_eV": 0.56, "neighbours_there_Å": "Se 2.40, Se 2.57, Se 2.58, Ge 2.63, Se 2.81, Se 2.99", "guest_moves_Å": 1.6, "film's_largest_move_Å": 3.6, "lesser_sites_passed": 4}, {"top_eV": 2.12, "top_is": "the highest point of a pull or a band, as no saddle converged", "neighbours_at_the_top_Å": "Se 2.55, Se 2.61, Se 2.71, Se 2.77, Se 2.83, Se 2.86, Ge 3.15, Se 3.36", "next_site_eV": 1.12, "neighbours_there_Å": "Se 2.39, Se 2.50, Se 2.53, Se 2.59, Ge 2.72, Se 3.09", "guest_moves_Å": 3.1, "film's_largest_move_Å": 1.2, "lesser_sites_passed": 1}, {"top_eV": 2.33, "neighbours_at_the_top_Å": "Se 2.35, Ge 2.50, Se 2.54, Se 2.64, Se 2.98, Se 3.20", "next_site_eV": 1.4, "neighbours_there_Å": "Se 2.38, Se 2.51, Se 2.51, Se 2.53, Ge 2.57", "guest_moves_Å": 2.0, "film's_largest_move_Å": 1.6, "lesser_sites_passed": 1}, {"top_eV": 2.35, "neighbours_at_the_top_Å": "Se 2.43, Se 2.51, Ge 2.52, Se 2.79, Se 2.83, Se 2.89, Ge 3.02", "next_site_eV": 1.46, "neighbours_there_Å": "Se 2.46, Ge 2.58, Se 2.61, Se 2.74, Se 2.86, Se 2.96, Se 3.25", "guest_moves_Å": 2.2, "film's_largest_move_Å": 1.1}, {"top_eV": 2.59, "neighbours_at_the_top_Å": "Se 2.33, Se 2.41, Se 2.67, Se 2.77, Ge 2.78, Ge 3.06", "next_site_eV": 1.41, "neighbours_there_Å": "Se 2.28, Se 2.53, Se 2.65, Se 2.76, Se 2.82, Se 2.95", "guest_moves_Å": 3.6, "film's_largest_move_Å": 5.0, "lesser_sites_passed": 12}, {"top_eV": 2.21, "top_is": "the highest point of a pull or a band, as no saddle converged", "neighbours_at_the_top_Å": "Se 2.26, Se 2.45, Se 2.49, Se 2.60", "next_site_eV": 1.66, "neighbours_there_Å": "Se 2.29, Se 2.46, Se 2.57, Se 2.64, Se 2.72", "guest_moves_Å": 2.9, "film's_largest_move_Å": 2.3, "lesser_sites_passed": 3}], "film's_bonds_changed_at_the_end": {"broken": {"Ge–Se": 6}, "made": {"Ge–Ge": 1, "Ge–Se": 4}}, "lasting_change_in_the_film_eV": -0.03}}, "cell 3": {"search": "4 paths that a learned potential proposed, 213 pulls (78 of them drawing together atoms of the film that had lost a bond) and 10 bands met 205 sites and 26 converged saddles, in 15,529 force calls, of which the last 4,107 gained little or nothing.", "r²SCAN": {"lowest_site": {"film's_bonds_changed": {"broken": {"Ge–Se": 1, "Se–Se": 1}}, "neighbours_Å": "Se 2.37, Se 2.57, Se 2.58, Se 2.63, Se 2.70, Se 3.38", "guest's_Bader_charge_e": 1.62, "cell's_moment_μB": 1.0, "guest's_Hirshfeld_moment_μB": 0.79, "highest_filled_level": {"share_on_the_guest": 0.52}, "film's_strain_energy_eV": 4.14, "atoms_within_3.6_Å_of_the_guest_xyz": "Se 1.02 1.75 -1.22; Se -2.32 -0.41 -1.02; Se -1.29 0.88 2.05; Se 1.83 0.00 1.90; Se 0.97 -1.86 -1.69; Se -0.73 -2.90 1.58; Ge -1.35 -1.99 -2.43; Ge 3.12 1.47 0.24"}, "highest_top": {"distance_from_the_lowest_site_Å": 9.6, "film's_bonds_changed_since_then": {"broken": {"Ge–Se": 5}, "made": {"Ge–Se": 4, "Se–Se": 1}}, "neighbours_Å": "Se 2.54, Se 2.54, Se 2.68, Se 2.71, Se 2.76, Se 3.06, Ge 3.40", "guest's_Bader_charge_e": 1.54, "cell's_moment_μB": 1.0, "guest's_Hirshfeld_moment_μB": 1.14, "highest_filled_level": {"share_on_the_guest": 0.5}, "film's_strain_energy_eV": 4.87, "atoms_within_3.6_Å_of_the_guest_xyz": "Se -0.06 -1.53 2.03; Se 0.06 -0.68 -2.45; Se -2.44 1.08 -0.24; Se 2.69 -0.35 -0.07; Se -0.07 1.66 2.20; Se 0.64 2.80 -1.06; Ge -2.18 0.00 -2.47; Ge -2.21 -2.55 -0.45; Ge 2.27 -1.55 2.02"}, "hops": [{"top_eV": 1.99, "top_is": "the highest point of a pull or a band, as no saddle converged", "neighbours_at_the_top_Å": "Se 2.32, Se 2.56, Se 2.64, Se 2.92, Se 3.01, Se 3.07", "next_site_eV": 0.06, "neighbours_there_Å": "Se 2.31, Se 2.54, Se 2.58, Se 2.74, Se 2.82, Ge 3.02", "guest_moves_Å": 1.8, "film's_largest_move_Å": 3.0, "lesser_sites_passed": 2}, {"top_eV": 1.86, "neighbours_at_the_top_Å": "Se 2.27, Se 2.50, Se 2.62, Se 2.71, Se 3.24", "next_site_eV": 0.99, "neighbours_there_Å": "Se 2.29, Se 2.51, Se 2.58, Se 2.79, Se 2.80, Se 2.88", "guest_moves_Å": 3.4, "film's_largest_move_Å": 2.2, "lesser_sites_passed": 1}, {"top_eV": 1.88, "neighbours_at_the_top_Å": "Se 2.27, Se 2.49, Se 2.66, Se 2.68, Se 3.17, Se 3.23", "next_site_eV": 1.13, "neighbours_there_Å": "Se 2.29, Se 2.52, Se 2.53, Se 2.67, Se 2.82", "guest_moves_Å": 2.7, "film's_largest_move_Å": 3.0, "lesser_sites_passed": 2}, {"top_eV": 1.97, "neighbours_at_the_top_Å": "Se 2.28, Se 2.53, Se 2.53, Se 2.69, Se 3.40", "next_site_eV": 1.1, "neighbours_there_Å": "Se 2.29, Se 2.51, Se 2.53, Se 2.67, Ge 2.75, Ge 2.85", "guest_moves_Å": 1.5, "film's_largest_move_Å": 3.0, "lesser_sites_passed": 1}, {"top_eV": 2.07, "neighbours_at_the_top_Å": "Se 2.44, Se 2.49, Se 2.53, Ge 2.56, Se 2.83, Ge 3.20", "next_site_eV": 0.87, "neighbours_there_Å": "Se 2.49, Se 2.50, Se 2.55, Se 2.72, Ge 2.74, Se 2.87", "guest_moves_Å": 1.5, "film's_largest_move_Å": 1.6, "lesser_sites_passed": 2}, {"top_eV": 2.21, "neighbours_at_the_top_Å": "Se 2.54, Se 2.54, Se 2.68, Se 2.71, Se 2.76, Se 3.06, Ge 3.40", "next_site_eV": 1.89, "neighbours_there_Å": "Se 2.51, Se 2.56, Se 2.67, Se 2.71, Se 2.75, Se 2.80", "guest_moves_Å": 3.2, "film's_largest_move_Å": 1.5, "lesser_sites_passed": 2}], "film's_bonds_changed_at_the_end": {"broken": {"Ge–Se": 5}, "made": {"Ge–Se": 4, "Se–Se": 1}}, "lasting_change_in_the_film_eV": 1.68}}}, "doubts": ["Some of these results are doubtful; see the notes after them."], "notes_on_the_results": {"doubts": ["At the lowest site in cell 1, the guest binds to or undoes a flaw of the cell's own (Ge with 2 bonds, Ge with 3 bonds), which may hold some of the charge, and may be rarer in a real film.", "At the lowest site in cell 2, the guest binds to or undoes a flaw of the cell's own (Ge with 3 bonds, Se with 3 bonds), which may hold some of the charge, and may be rarer in a real film.", "In the single step over the highest top in cell 2, one of the film's atoms moves 1.7 Å, and the guest only 0.4 Å. That may be what frees the guest, or a lower chain may avoid it.", "At the lowest site in cell 3, the guest binds to or undoes a flaw of the cell's own (Se with 1 bonds), which may hold some of the charge, and may be rarer in a real film.", "In cell 3 the guest leaves the film damaged, so a lower way probably exists, which may be a collective one."]}, "run_times": ["further relaxations at one charge, in r²SCAN at the searches' cutoff, in our DFT code, 3 runs (103 atoms): 264 to 330 s each on one H100.", "a stretch of the search for hops, in r²SCAN at the searches' cutoff, in our DFT code, 9 runs (103 atoms): 919 to 3,794 s each on one H100.", "searches for saddles and their ends with a learned potential, and not DFT, 6 runs (103 atoms): 628 to 742 s each on one shared H100.", "bands that could complete a lower chain, in r²SCAN at the searches' cutoff, in our DFT code, 4 runs (103 atoms): 84 to 143 s each on one H100.", "single points in r²SCAN, with the search for lower states, in our DFT code, 12 runs (102 to 103 atoms): 348 to 4,334 s each on 8 vCPUs (AMD EPYC 9755).", "single points in r²SCAN, then r²SCAN+rVV10, then PBEsol, with the search for lower states, in our DFT code, 8 runs (103 atoms): 668 to 1,151 s each on 8 vCPUs (AMD EPYC 9755).", "single points in HSE06, then DD-PBE0, with the search for lower states, in our DFT code, 8 runs (103 atoms): 46 to 69 s each on one H100.", "relaxations of the film with the guest taken out, in r²SCAN at the searches' cutoff, in our DFT code, 3 runs (102 atoms): 924 to 1,229 s each on 4 vCPUs (AMD EPYC 9755).", "saddles from proposed paths, in r²SCAN at the searches' cutoff, in our DFT code (103 atoms): 466 s on one H100."]}